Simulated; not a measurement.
{"formula": "YCuHfS4", "space_group": "Imma", "property": "surface energy and band edges", "of": {"face": "(0 0 1)", "terminations": ["Cu, with 2 S at 1.16 Å beneath it as cut", "Hf2S4, with Cu at 1.38 Å beneath it as cut"]}, "method": {"name": "r²SCAN on a slab, with HSE06 for the band edges that are marked so", "program": "dft", "known_error": "In our tests on ten faces, ionisation energies were on average 0.4 eV off in HSE06 and 0.8 in r²SCAN, and up to 1.1 and 1.7 too low (MgO), and seven faces' affinities 0.3 and 0.4 eV off on average, and up to 0.9 and 1.2; the surface energy is untested."}, "notes": ["The band edges are the crystal's own, and leave out the face's states in the gap, which either side may hold.", "The cut breaks 3.5 Cu–S (2.40 Å), 3.5 Hf–S (2.54 Å) and 3.5 Y–S (2.73 Å) bonds per nm², for the two new faces together.", "The slab's two sides differ, so its energy and stress are their means, and any pair of numbers is in the order of the terminations.", "The slab is bare and stoichiometric. A learned potential (PET-OMat) chose its cut and starting positions, from which r²SCAN relaxed it, with its middle held. A reconstruction may have been missed.", "The values leave out spin–orbit coupling.", "The remaining notes are on the crystal's structure and ground state.", "r²SCAN puts Cu's and Ag's filled d levels too high, so such a compound's gap is typically 0.6 to 1.1 eV too narrow, and can close."], "caution": "Some of these results are doubtful; see the notes after them.", "values": {"mean_surface_energy_J_per_m2": 0.66, "ionisation_energy_eV": [5.1, 5.42], "electron_affinity_eV": [4.84, 5.15], "ionisation_energy_hse06_eV": [5.7, 5.93], "electron_affinity_hse06_eV": [4.7, 4.94], "filled_surface_states_above_valence_top_eV": 0.33, "mean_tensile_surface_stress_averaged_over_directions_N_per_m": -0.6, "outer_atoms_move_out_from_slab_middle_A": [{"Cu": -1.77}, {"S": {"least": 0.0, "greatest": 0.12}, "Hf": -0.25}]}, "structure": {"cell": {"a": 7.431, "b": 7.594, "c": 10.681}, "sites": [["Y", "4a", 0, 0, 0], ["Cu", "4e", 0, 0.25, 0.6212], ["Hf", "4c", 0.25, 0.25, 0.25], ["S", "8h", 0, 0.0138, 0.2552], ["S", "8i", 0.244, 0.25, 0.4873]], "relaxed_in": "r²SCAN", "starting_structure": "a calculated one from the Alexandria database", "slab": {"atoms": 42, "thickness_A": 16.0, "surface_cell": {"a": 7.43, "b": 7.59, "gamma": 90.0}}}, "ground_state": {"method": "r²SCAN", "program": "dft", "energy_above_hull_meV_per_atom": 10, "magnetic_order": "none"}, "notes_on_the_results": {"notes": ["Those differ slightly, which adds to the error of any difference between the runs, and can by itself fail a check.", "Relaxing moves Cu atoms by up to 1.8 Å, so the values are of a face that has rearranged, and may no longer end as it was cut.", "Another cut of this face, which the learned potential puts about as low or lower, wasn't calculated to the end or failed a check."]}, "run_times": {"this_property": ["The learned potential PET-OMat, first guess at the structure, which DFT may not use (14 atoms): 6 s on 4 vCPUs (AMD EPYC).", "The learned potential PET-OMat, screening and relaxations of candidate slabs, 3 runs (at most 128 atoms): from 72 s (1 face) to 5.8 min (12 faces) on 16 vCPUs, summing to 8.6 min.", "r²SCAN single point, 18 runs: from 16 s (56 atoms, 6 k-points, cell with vacuum) to 6.6 min (84 atoms, 32 k-points, cell with vacuum) on 16 vCPUs, summing to 29 min.", "r²SCAN single point, 4 runs: from 29 s (14 atoms, 112 k-points) to 73 s (28 atoms, 16 k-points, cell with vacuum) on 4 vCPUs (Intel Xeon), summing to 3.4 min.", "r²SCAN relaxation in a fixed cell, 6 runs (cell with vacuum): from 18 s (28 atoms, 9 k-points, 6 steps) to 4.1 min (84 atoms, 6 k-points, 8 steps) on 16 vCPUs, summing to 10 min.", "r²SCAN single point with band energies, 3 runs (cell with vacuum): from 58 s (42 atoms, 16 k-points, bands at 16 k-points) to 1.8 min (84 atoms, 8 k-points, bands at 17 k-points) on 16 vCPUs, summing to 4.5 min.", "r²SCAN single point with band energies, 2 runs (14 atoms, bands at 1 k-point): 13 s (48 k-points) and 16 s (4×4×4 k-mesh) on 4 vCPUs (Intel Xeon).", "HSE06 single point, 4 runs: from 16 s (14 atoms, 48 k-points) to 10 min (56 atoms, 6 k-points, cell with vacuum) on 16 vCPUs, summing to 15 min.", "HSE06 single point (14 atoms, 48 k-points): 72 s on 16 vCPUs (AMD EPYC).", "HSE06 single point with band energies (14 atoms, 48 k-points, bands at 4 k-points): 43 s on 16 vCPUs (AMD EPYC).", "Together these used 19 vCPU-hours.", "These runs were for 5 cuts of its faces together."]}}